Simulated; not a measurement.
{"series": "AlN with n Hf on cation sites and n C on anion sites, in a cell of 48 formula units, stress-free", "what_changes": "the number n", "about": "These values are gathered from the members' own records, and the series may have further members that aren't given here. A pair of members is compared in the methods that have both. The methods disagree on it if two put it in opposite orders, each by more than any stated margin, and it's otherwise too close to tell if one is within that margin. Signs are counted likewise. A percentage is null where the mean size is within the margin. Agreement between methods doesn't show that they're right.", "quantities": [{"quantity": "the rock salt phase's energy over the wurtzite phase's, in meV per formula unit", "methods_and_checks": ["DFT, from structures that the learned potential PET-MAD proposed. Each semilocal functional has its own relaxations, and any other method is a single point on those of r²SCAN+rVV10. Rock salt's cations are always quasi-random. The nearest checks against measurements follow, for r²SCAN+rVV10. The dopant's share past which rock salt is lower than wurtzite, against where it first appears in films: 33% off on 4 values (mark 25%). This missed our marks. It's 49% against 35 to 40% in AlScN, 37% against 58% in ZnMgO, and 19% against 30% in AlCrN."], "members": [{"member": "n = 0 (Al48N48)", "r²SCAN+rVV10": 300.9, "r²SCAN": 342.2, "PBEsol": 208.7, "LDA": 194.0, "HSE06": 290.4, "RPA@r²SCAN": 313.4}, {"member": "n = 1 (Al47HfCN47)", "r²SCAN+rVV10": 303.6, "r²SCAN": 345.1, "PBEsol": 210.0, "LDA": 196.6, "HSE06": 294.1}, {"member": "n = 2 (Al46Hf2C2N46)", "r²SCAN+rVV10": 301.9, "r²SCAN": 343.5, "PBEsol": 207.2, "LDA": 194.9, "HSE06": 293.2}, {"member": "n = 4 (Al44Hf4C4N44)", "r²SCAN+rVV10": 297.8, "r²SCAN": 339.6, "PBEsol": 201.2, "LDA": 190.9, "HSE06": 290.9}], "agreement": {"margin": 2.0, "all methods": {"on_each_member's_sign": {"agree": 4, "disagree": 0}, "on_each_pair's_order": {"agree": 2, "disagree": 0, "too_close_to_tell": 4}}, "r²SCAN against r²SCAN+rVV10": {"on_each_member's_sign": {"agree": 4, "disagree": 0}, "on_each_pair's_order": {"agree": 4, "disagree": 0, "too_close_to_tell": 2}, "mean_difference": 41.6, "mean_absolute_difference_as_percent_of_the_mean_size": 13.8, "mean_absolute_difference_in_changes_between_members_as_percent_of_their_mean_size": 8.7}, "PBEsol against r²SCAN+rVV10": {"on_each_member's_sign": {"agree": 4, "disagree": 0}, "on_each_pair's_order": {"agree": 3, "disagree": 0, "too_close_to_tell": 3}, "mean_difference": -94.3, "mean_absolute_difference_as_percent_of_the_mean_size": 31.3, "mean_absolute_difference_in_changes_between_members_as_percent_of_their_mean_size": 77.7}, "LDA against r²SCAN+rVV10": {"on_each_member's_sign": {"agree": 4, "disagree": 0}, "on_each_pair's_order": {"agree": 4, "disagree": 0, "too_close_to_tell": 2}, "mean_difference": -107.0, "mean_absolute_difference_as_percent_of_the_mean_size": 35.5, "mean_absolute_difference_in_changes_between_members_as_percent_of_their_mean_size": 2.2}, "HSE06 against r²SCAN+rVV10": {"on_each_member's_sign": {"agree": 4, "disagree": 0}, "on_each_pair's_order": {"agree": 3, "disagree": 0, "too_close_to_tell": 3}, "mean_difference": -8.9, "mean_absolute_difference_as_percent_of_the_mean_size": 3.0, "mean_absolute_difference_in_changes_between_members_as_percent_of_their_mean_size": 63.0}}}, {"quantity": "the wurtzite phase's gap, in eV", "methods_and_checks": ["DFT, from structures that the learned potential PET-MAD proposed. Each semilocal functional has its own relaxations, and any other method is a single point on those of r²SCAN+rVV10. The gap counts a defect's level. The nearest checks against measurements follow. The HSE06 gap, against AlScN, AlBN, AlYN and ZnMgO films: 12% off on 13 values (mark 10%); the changes are 39% off; 7 of 8 go the right way. This missed our marks."], "members": [{"member": "n = 0 (Al48N48)", "r²SCAN+rVV10": 4.89, "r²SCAN": 4.9, "PBEsol": 4.11, "LDA": 4.42, "HSE06": 5.63, "G₀W₀@r²SCAN": 6.42}, {"member": "n = 1 (Al47HfCN47)", "r²SCAN+rVV10": 4.32, "r²SCAN": 4.34, "PBEsol": 3.74, "LDA": 3.79, "HSE06": 5.1}, {"member": "n = 2 (Al46Hf2C2N46)", "r²SCAN+rVV10": 4.03, "r²SCAN": 4.05, "PBEsol": 3.51, "LDA": 3.5, "HSE06": 4.78}, {"member": "n = 4 (Al44Hf4C4N44)", "r²SCAN+rVV10": 3.3, "r²SCAN": 3.33, "PBEsol": 2.82, "LDA": 2.8, "HSE06": 4.0}], "agreement": {"margin": 0.03, "all methods": {"on_each_member's_sign": {"agree": 4, "disagree": 0}, "on_each_pair's_order": {"agree": 6, "disagree": 0}}, "r²SCAN against r²SCAN+rVV10": {"on_each_member's_sign": {"agree": 4, "disagree": 0}, "on_each_pair's_order": {"agree": 6, "disagree": 0}, "mean_difference": 0.02, "mean_absolute_difference_as_percent_of_the_mean_size": 0.5, "mean_absolute_difference_in_changes_between_members_as_percent_of_their_mean_size": 1.2}, "PBEsol against r²SCAN+rVV10": {"on_each_member's_sign": {"agree": 4, "disagree": 0}, "on_each_pair's_order": {"agree": 6, "disagree": 0}, "mean_difference": -0.59, "mean_absolute_difference_as_percent_of_the_mean_size": 14.3, "mean_absolute_difference_in_changes_between_members_as_percent_of_their_mean_size": 19.0}, "LDA against r²SCAN+rVV10": {"on_each_member's_sign": {"agree": 4, "disagree": 0}, "on_each_pair's_order": {"agree": 6, "disagree": 0}, "mean_difference": -0.508, "mean_absolute_difference_as_percent_of_the_mean_size": 12.3, "mean_absolute_difference_in_changes_between_members_as_percent_of_their_mean_size": 4.2}, "HSE06 against r²SCAN+rVV10": {"on_each_member's_sign": {"agree": 4, "disagree": 0}, "on_each_pair's_order": {"agree": 6, "disagree": 0}, "mean_difference": 0.742, "mean_absolute_difference_as_percent_of_the_mean_size": 18.0, "mean_absolute_difference_in_changes_between_members_as_percent_of_their_mean_size": 4.9}}}, {"quantity": "the barrier to uniform reversal by the layered hexagonal structure, in meV per formula unit", "methods_and_checks": ["DFT, from structures that the learned potential PET-MAD proposed. Each semilocal functional has its own relaxations, and any other method is a single point on those of r²SCAN+rVV10. A barrier is its top over the starting state, so it leaves out the larger climb from any lower structure on the way. Barriers have no measured values. The nearest checks against measurements follow, for r²SCAN+rVV10. The steepest slope of a uniform reversal's energy against its polarisation, in stress-free cells, against alloy films' coercive fields: 4.0 times as large on 9 values (mark 50%). This missed our marks. In clamped AlScN it's 6 times. Films switch by nuclei and moving walls. That slope's relative changes, against those of coercive fields: the changes are 39% off; 12 of 14 go the right way. This met our marks."], "members": [{"member": "n = 0 (Al48N48)", "r²SCAN+rVV10": 226.2, "r²SCAN": 234.8, "PBEsol": 194.5, "LDA": 194.1, "HSE06": 223.6, "RPA@r²SCAN": 243.0}, {"member": "n = 1 (Al47HfCN47)", "r²SCAN+rVV10": 216.0, "r²SCAN": 224.5, "PBEsol": 183.7, "LDA": 183.1, "HSE06": 213.6}, {"member": "n = 2 (Al46Hf2C2N46)", "r²SCAN+rVV10": 205.2, "r²SCAN": 213.7, "PBEsol": 172.6, "LDA": 172.0, "HSE06": 203.1}, {"member": "n = 4 (Al44Hf4C4N44)", "r²SCAN+rVV10": 191.9, "r²SCAN": 200.1, "PBEsol": 158.0, "LDA": 157.4, "HSE06": 190.5}], "agreement": {"margin": 2.0, "all methods": {"on_each_member's_sign": {"agree": 4, "disagree": 0}, "on_each_pair's_order": {"agree": 6, "disagree": 0}}, "r²SCAN against r²SCAN+rVV10": {"on_each_member's_sign": {"agree": 4, "disagree": 0}, "on_each_pair's_order": {"agree": 6, "disagree": 0}, "mean_difference": 8.45, "mean_absolute_difference_as_percent_of_the_mean_size": 4.0, "mean_absolute_difference_in_changes_between_members_as_percent_of_their_mean_size": 1.1}, "PBEsol against r²SCAN+rVV10": {"on_each_member's_sign": {"agree": 4, "disagree": 0}, "on_each_pair's_order": {"agree": 6, "disagree": 0}, "mean_difference": -32.6, "mean_absolute_difference_as_percent_of_the_mean_size": 15.5, "mean_absolute_difference_in_changes_between_members_as_percent_of_their_mean_size": 6.1}, "LDA against r²SCAN+rVV10": {"on_each_member's_sign": {"agree": 4, "disagree": 0}, "on_each_pair's_order": {"agree": 6, "disagree": 0}, "mean_difference": -33.2, "mean_absolute_difference_as_percent_of_the_mean_size": 15.8, "mean_absolute_difference_in_changes_between_members_as_percent_of_their_mean_size": 6.6}, "HSE06 against r²SCAN+rVV10": {"on_each_member's_sign": {"agree": 4, "disagree": 0}, "on_each_pair's_order": {"agree": 6, "disagree": 0}, "mean_difference": -2.12, "mean_absolute_difference_as_percent_of_the_mean_size": 1.0, "mean_absolute_difference_in_changes_between_members_as_percent_of_their_mean_size": 3.4}}}, {"quantity": "the barrier on the lowest free path found, in meV per formula unit", "methods_and_checks": ["DFT, from structures that the learned potential PET-MAD proposed. Each semilocal functional has its own relaxations, and any other method is a single point on those of r²SCAN+rVV10. A barrier is its top over the starting state, so it leaves out the larger climb from any lower structure on the way. On a free path the rows of atoms needn't reverse in step, so its barrier depends on the cell's size. The main method is r²SCAN+rVV10. The other methods have only the saddle that is highest in the main one. Barriers have no measured values. The nearest checks against measurements follow, for r²SCAN+rVV10. The steepest slope of a uniform reversal's energy against its polarisation, in stress-free cells, against alloy films' coercive fields: 4.0 times as large on 9 values (mark 50%). This missed our marks. In clamped AlScN it's 6 times. Films switch by nuclei and moving walls. That slope's relative changes, against those of coercive fields: the changes are 39% off; 12 of 14 go the right way. This met our marks."], "members": [{"member": "n = 0 (Al48N48)", "r²SCAN+rVV10": 95.0, "r²SCAN": 91.4, "PBEsol": 92.5, "LDA": 96.0, "HSE06": 92.0}, {"member": "n = 1 (Al47HfCN47)", "r²SCAN+rVV10": 85.6, "r²SCAN": 82.4, "PBEsol": 83.6, "LDA": 86.7, "HSE06": 82.8}, {"member": "n = 2 (Al46Hf2C2N46)", "r²SCAN+rVV10": 82.5, "r²SCAN": 79.7, "PBEsol": 80.0, "LDA": 82.8, "HSE06": 79.8}, {"member": "n = 4 (Al44Hf4C4N44)", "r²SCAN+rVV10": 86.6, "r²SCAN": 83.2, "PBEsol": 83.7, "LDA": 86.5, "HSE06": 84.9}], "agreement": {"margin": 2.0, "all methods": {"on_each_member's_sign": {"agree": 4, "disagree": 0}, "on_each_pair's_order": {"agree": 5, "disagree": 0, "too_close_to_tell": 1}}, "r²SCAN against r²SCAN+rVV10": {"on_each_member's_sign": {"agree": 4, "disagree": 0}, "on_each_pair's_order": {"agree": 5, "disagree": 0, "too_close_to_tell": 1}, "mean_difference": -3.25, "mean_absolute_difference_as_percent_of_the_mean_size": 3.7, "mean_absolute_difference_in_changes_between_members_as_percent_of_their_mean_size": 6.8}, "PBEsol against r²SCAN+rVV10": {"on_each_member's_sign": {"agree": 4, "disagree": 0}, "on_each_pair's_order": {"agree": 5, "disagree": 0, "too_close_to_tell": 1}, "mean_difference": -2.47, "mean_absolute_difference_as_percent_of_the_mean_size": 2.8, "mean_absolute_difference_in_changes_between_members_as_percent_of_their_mean_size": 7.0}, "LDA against r²SCAN+rVV10": {"on_each_member's_sign": {"agree": 4, "disagree": 0}, "on_each_pair's_order": {"agree": 5, "disagree": 0, "too_close_to_tell": 1}, "mean_difference": 0.575, "mean_absolute_difference_as_percent_of_the_mean_size": 0.7, "mean_absolute_difference_in_changes_between_members_as_percent_of_their_mean_size": 11.2}, "HSE06 against r²SCAN+rVV10": {"on_each_member's_sign": {"agree": 4, "disagree": 0}, "on_each_pair's_order": {"agree": 5, "disagree": 0, "too_close_to_tell": 1}, "mean_difference": -2.55, "mean_absolute_difference_as_percent_of_the_mean_size": 2.9, "mean_absolute_difference_in_changes_between_members_as_percent_of_their_mean_size": 10.4}}}, {"quantity": "the polarisation that reverses by the layered hexagonal structure, in μC/cm²", "methods_and_checks": ["DFT, from structures that the learned potential PET-MAD proposed. Each semilocal functional has its own relaxations, and any other method is a single point on those of r²SCAN+rVV10. The nearest checks against measurements follow, for r²SCAN+rVV10. The polarisation, against the remanent one of AlScN, AlBN, AlYN, AlGdN, GaScN and ZnMgO films: 7% off on 15 values (mark 10%); the changes are 37% off; 6 of 6 go the right way. This met our marks."], "members": [{"member": "n = 0 (Al48N48)", "r²SCAN+rVV10": 135.0, "r²SCAN": 134.7, "PBEsol": 133.8, "LDA": 136.0}, {"member": "n = 1 (Al47HfCN47)", "r²SCAN+rVV10": 132.3, "r²SCAN": 132.1, "PBEsol": 131.1, "LDA": 133.2}, {"member": "n = 2 (Al46Hf2C2N46)", "r²SCAN+rVV10": 129.7, "r²SCAN": 129.6, "PBEsol": 128.4, "LDA": 130.4}, {"member": "n = 4 (Al44Hf4C4N44)", "r²SCAN+rVV10": 123.8, "r²SCAN": 123.7, "PBEsol": 122.3, "LDA": 124.1}], "agreement": {"margin": 0.3, "all methods": {"on_each_member's_sign": {"agree": 4, "disagree": 0}, "on_each_pair's_order": {"agree": 6, "disagree": 0}}, "r²SCAN against r²SCAN+rVV10": {"on_each_member's_sign": {"agree": 4, "disagree": 0}, "on_each_pair's_order": {"agree": 6, "disagree": 0}, "mean_difference": -0.175, "mean_absolute_difference_as_percent_of_the_mean_size": 0.1, "mean_absolute_difference_in_changes_between_members_as_percent_of_their_mean_size": 1.9}, "PBEsol against r²SCAN+rVV10": {"on_each_member's_sign": {"agree": 4, "disagree": 0}, "on_each_pair's_order": {"agree": 6, "disagree": 0}, "mean_difference": -1.3, "mean_absolute_difference_as_percent_of_the_mean_size": 1.0, "mean_absolute_difference_in_changes_between_members_as_percent_of_their_mean_size": 2.8}, "LDA against r²SCAN+rVV10": {"on_each_member's_sign": {"agree": 4, "disagree": 0}, "on_each_pair's_order": {"agree": 6, "disagree": 0}, "mean_difference": 0.725, "mean_absolute_difference_as_percent_of_the_mean_size": 0.6, "mean_absolute_difference_in_changes_between_members_as_percent_of_their_mean_size": 6.4}}}]}